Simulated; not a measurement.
{"material": "amorphous SiO₂/largely crystalline HfO₂ with an oxide layer of 50% Al and 50% Ti, at 3.6×10¹⁴ cations/cm²", "family": "thinner and thicker dipole layers between amorphous silica and largely crystalline hafnia", "design": {"dopant": "Al", "codopant": "Ti", "share": 50, "cations": 4}, "added_cations_1e14_per_cm2": {"Al": 1.81, "Ti": 1.81}, "method": "Learned potentials made this structure. NEP89 quenched the two films, and PET-MAD relaxed them, and then, with every mass set to 25 u, melted the middle of the stack at 5000 K, held it at 3200 K for 4.5 ps, cooled it to 1400 K in 9 ps and then to 100 K, and relaxed it. r²SCAN at 500 eV (PAW, Γ point, dipole correction) then relaxed it for up to 12 steps, towards 0.12 eV/Å. Atoms tagged 0 stayed where the potentials put them, and those tagged 2 moved as one body. The undoped stacks' and crystalline oxides' values were calculated beforehand in the DFT code, with the same PAW files. A threshold shift is the vacuum step of a blank, which is the same stack with a layer of HfO₂, less this stack's. The blank's layer has as many cations as this one. What HSE06 adds to the blank is taken from a blank with eight. No cell was tested for whether bonds still join the silica to the hafnia.", "check_against_measurements": "At this dose the method failed its check. With La, Al and Y, mean shifts from the blank were 0.165 V off, where predicting no shift gives 0.166, though the three came out in the measured order. From the stack with no layer, which wasn't the check's zero, they were 0.05 V off. The measured values were interpolated or scaled from other doses, and the other elements and quantities are unchecked at this one. Measured with Al alone, in other stacks: +40 mV for each 10¹⁴/cm² (Suarez-Segovia et al., IEEE Electron Device Letters), and +0.12 V for 0.56 nm of its oxide (Zheng et al., IEEE Transactions on Electron Devices, 2022). Measured with Ti alone, in other stacks: about +0.25 V for 1 nm of its oxide (Maeng et al., Applied Physics Letters 96, 082905, 2010).", "limits": "There is no silicon channel, gate metal or fixed charge, and the layer was put at the interface by hand. The potentials have no explicit long-range electrostatics. PET-MAD's energies favour large dipoles more than r²SCAN's do, so it probably exaggerates differences between layers. The slab's free faces can set its gap. The melt's height is fixed by an assumed volume for each oxide, which the added thickness mostly repeats.", "note": "This is one small glass. Its step scatters from glass to glass by 0.6 to 1.2 V, depending on the layer, so only the mean of many is a prediction. A state's shares are as the DFT code divides it among the atoms, and another division would give other shares.", "zero_of_the_shifts": "The blank only adds HfO₂ to HfO₂, which should shift nothing, yet its vacuum step lies 0.21 ± 0.05 V from that of the stack with no layer, for an unknown cause. So the zero of these shifts is unsure by about that much, and those from the blank were mostly more negative than the measured ones.", "threshold_shift_of_all_cells_V": {"mean": 0.027, "standard_error": 0.071, "cells": 127, "mean_from_the_stack_with_no_layer": 0.244}, "r2SCAN": {"vacuum_step_hafnia_less_silica_eV": -1.288, "slab_gap_eV": 3.574, "highest_filled_state_shares": {"Si": 0.0, "O": 0.95, "Hf": 0.05, "Al": 0.0, "Ti": 0.0}, "lowest_empty_state_shares": {"Si": 0.02, "O": 0.22, "Hf": 0.0, "Al": 0.0, "Ti": 0.76}, "threshold_shift_V": -0.153, "largest_force_left_eV_per_angstrom": 0.08, "dopants": {"Al": {"effective_coordination_number": 3.84, "oxygen_bond_angstrom": 1.772, "share_of_its_oxygens_on_Si": 0.38, "share_of_its_oxygens_on_Hf": 0.75}, "Ti": {"effective_coordination_number": 3.94, "oxygen_bond_angstrom": 1.841, "share_of_its_oxygens_on_Si": 0.62, "share_of_its_oxygens_on_Hf": 0.38}}, "Si_O_Si_bridges": 41, "oxygens_on_one_Si": 14, "O_O_bonds": 0}, "structure_from_the_learned_potentials": {"cell_angstrom": [10.5, 10.5, 28.0], "elements": "Si Si Si O O Si O Si O O O O O Si O Si O Si O O O Si O O Si O O O O O Si Si Si O Si Si O Si O O O O Si O Si O O O O O Si Si O O O Si Si O O O Si O O Si O O O O O O O O O O Hf O Hf Hf Hf O O Hf O O O O O O Hf Hf O Hf Hf O O Hf Hf O O Hf Hf Hf O O O Hf O Hf O Hf Hf O O O O O Hf O O Hf O O O O O O O O O O Hf O O O O O Hf O O Hf O O O Hf O O O Al O Al Ti O O O Ti", "tags": "01111111100001010101110111110010001100111110011111000000000100001001011121112222112112211221212212122121211122121112112211112121121122212122222111111111111", "positions_angstrom": [[6.223, 4.49, 6.72], [6.214, 4.513, 9.802], [8.335, 2.524, 10.87], [2.508, 1.23, 12.806], [10.302, 7.585, 14.141], [1.344, 5.675, 10.94], [0.861, 5.021, 9.553], [9.435, 7.782, 15.505], [0.2, 5.862, 12.054], [4.187, 0.811, 6.07], [7.568, 8.087, 6.171], [6.368, 3.982, 8.248], [7.666, 4.291, 5.972], [4.52, 7.237, 12.532], [9.73, 7.758, 7.652], [3.338, 0.253, 11.829], [4.166, 2.169, 8.264], [7.791, 1.806, 13.788], [9.373, 4.705, 7.907], [8.576, 2.202, 12.421], [9.86, 3.57, 16.649], [10.328, 2.714, 15.336], [4.89, 8.663, 6.525], [0.7, 3.577, 14.231], [9.887, 7.168, 12.594], [6.506, 6.076, 10.205], [8.325, 6.74, 12.666], [6.696, 9.139, 10.672], [3.679, 10.112, 8.363], [10.27, 10.38, 7.38], [7.278, 10.274, 9.619], [9.988, 9.17, 8.394], [6.169, 7.696, 6.98], [6.127, 0.39, 8.545], [6.078, 7.674, 10.163], [3.997, 4.401, 11.71], [9.416, 6.224, 5.623], [9.2, 7.764, 6.118], [9.639, 3.116, 10.114], [2.425, 4.655, 11.552], [3.293, 7.55, 13.508], [10.423, 8.368, 11.537], [1.285, 8.588, 10.596], [8.571, 9.499, 9.071], [10.389, 3.931, 8.919], [4.654, 7.749, 10.973], [7.828, 1.112, 10.298], [7.188, 3.642, 10.731], [1.98, 7.116, 10.561], [7.186, 0.263, 13.894], [9.216, 4.729, 6.276], [3.746, 9.859, 6.743], [6.428, 7.874, 8.604], [5.076, 3.48, 6.115], [2.205, 9.547, 6.202], [0.645, 10.102, 6.047], [0.906, 2.618, 6.377], [0.977, 9.071, 9.014], [0.717, 1.18, 5.575], [4.699, 4.123, 10.292], [3.995, 2.358, 6.644], [5.842, 6.102, 6.682], [2.51, 2.918, 6.251], [4.596, 0.791, 9.026], [4.187, 0.918, 10.585], [0.59, 2.769, 7.997], [10.373, 3.712, 5.7], [2.302, 9.655, 11.244], [10.183, 8.895, 5.352], [5.879, 7.804, 13.297], [6.506, 9.027, 17.177], [4.764, 5.653, 12.368], [9.897, 4.724, 20.826], [4.406, 8.659, 18.508], [4.852, 5.027, 16.911], [1.338, 3.346, 18.444], [1.148, 0.589, 21.119], [6.397, 8.497, 22.216], [2.893, 3.25, 22.218], [6.397, 9.971, 20.827], [5.552, 5.378, 14.835], [10.087, 2.415, 18.551], [6.396, 1.998, 20.634], [1.176, 0.83, 18.978], [6.512, 3.78, 16.914], [4.645, 1.954, 22.591], [1.146, 1.959, 22.591], [4.761, 0.925, 19.01], [6.414, 2.385, 18.474], [9.896, 3.252, 22.219], [2.898, 9.974, 20.833], [10.045, 7.462, 18.555], [6.393, 3.249, 22.218], [9.65, 6.64, 16.7], [1.147, 7.207, 22.592], [9.9, 8.501, 22.22], [4.821, 10.217, 17.309], [2.897, 2.001, 20.633], [3.424, 6.743, 16.52], [4.646, 0.587, 21.118], [4.644, 5.835, 21.112], [8.142, 10.24, 17.427], [6.4, 7.247, 20.629], [4.592, 6.075, 18.862], [8.142, 1.954, 22.59], [1.112, 10.305, 16.944], [3.84, 3.44, 15.465], [2.882, 2.162, 18.569], [8.147, 7.204, 22.585], [1.146, 5.84, 21.116], [6.48, 7.554, 18.533], [1.142, 4.401, 22.645], [8.251, 6.116, 18.926], [4.469, 3.42, 18.259], [4.563, 10.149, 12.741], [4.645, 4.395, 22.64], [8.218, 4.892, 17.134], [1.154, 6.194, 18.994], [9.902, 2.003, 20.635], [2.897, 8.499, 22.218], [1.099, 1.621, 15.58], [8.375, 8.671, 18.724], [4.641, 9.315, 15.343], [7.984, 0.878, 19.048], [8.145, 4.396, 22.641], [8.212, 5.18, 15.059], [9.899, 9.974, 20.832], [9.726, 9.157, 16.349], [8.266, 3.413, 18.652], [6.396, 4.721, 20.826], [2.856, 7.293, 18.471], [9.827, 0.92, 17.247], [4.648, 7.202, 22.585], [2.895, 7.25, 20.632], [9.907, 7.253, 20.632], [6.449, 1.002, 16.981], [8.145, 5.836, 21.114], [1.214, 8.647, 18.268], [2.893, 4.723, 20.83], [8.146, 0.585, 21.118], [4.649, 9.644, 22.643], [8.145, 9.646, 22.644], [1.149, 9.649, 22.648], [2.402, 2.586, 14.244], [1.951, 9.06, 15.697], [6.503, 6.252, 17.072], [3.017, 0.711, 17.093], [3.242, 8.039, 15.205], [9.003, 1.921, 14.856], [5.193, 3.746, 14.3], [7.244, 6.34, 14.207], [4.092, 3.33, 12.928], [7.855, 7.845, 15.097], [6.566, 2.784, 14.031], [5.78, 9.581, 13.887]]}, "structure_after_r2SCAN": {"cell_angstrom": [10.5, 10.5, 28.0], "elements": "Si Si Si O O Si O Si O O O O O Si O Si O Si O O O Si O O Si O O O O O Si Si Si O Si Si O Si O O O O Si O Si O O O O O Si Si O O O Si Si O O O Si O O Si O O O O O O O O O O Hf O Hf Hf Hf O O Hf O O O O O O Hf Hf O Hf Hf O O Hf Hf O O Hf Hf Hf O O O Hf O Hf O Hf Hf O O O O O Hf O O Hf O O O O O O O O O O Hf O O O O O Hf O O Hf O O O Hf O O O Al O Al Ti O O O Ti", "tags": "01111111100001010101110111110010001100111110011111000000000100001001011121112222112112211221212212122121211122121112112211112121121122212122222111111111111", "positions_angstrom": [[6.223, 4.49, 6.72], [6.313, 4.55, 9.782], [8.357, 2.521, 10.876], [2.686, 1.237, 12.798], [10.666, 7.695, 14.027], [1.474, 5.68, 10.894], [0.928, 4.956, 9.565], [9.872, 7.982, 15.411], [0.358, 5.894, 12.019], [4.187, 0.811, 6.07], [7.568, 8.087, 6.171], [6.368, 3.982, 8.248], [7.666, 4.291, 5.972], [4.782, 7.212, 12.569], [9.73, 7.758, 7.652], [3.471, 0.236, 11.822], [4.166, 2.169, 8.264], [8.019, 1.898, 13.809], [9.373, 4.705, 7.907], [8.739, 2.264, 12.405], [10.308, 3.71, 16.522], [10.645, 2.802, 15.211], [4.89, 8.663, 6.525], [0.946, 3.631, 14.042], [10.116, 7.235, 12.549], [6.742, 6.081, 10.198], [8.551, 6.856, 12.642], [6.749, 9.134, 10.682], [3.679, 10.112, 8.363], [10.27, 10.38, 7.38], [7.285, 10.286, 9.618], [9.988, 9.17, 8.394], [6.169, 7.696, 6.98], [6.127, 0.39, 8.545], [6.208, 7.646, 10.168], [4.153, 4.448, 11.669], [9.416, 6.224, 5.623], [9.2, 7.764, 6.118], [9.619, 3.12, 10.08], [2.582, 4.718, 11.577], [3.58, 7.581, 13.538], [10.562, 8.41, 11.47], [1.409, 8.597, 10.54], [8.571, 9.499, 9.071], [10.389, 3.931, 8.919], [4.794, 7.628, 10.986], [7.83, 1.1, 10.346], [7.168, 3.599, 10.752], [2.09, 7.116, 10.458], [7.428, 0.351, 13.863], [9.216, 4.729, 6.276], [3.746, 9.859, 6.743], [6.428, 7.874, 8.604], [5.076, 3.48, 6.115], [2.205, 9.547, 6.202], [0.645, 10.102, 6.047], [0.906, 2.618, 6.377], [0.977, 9.071, 9.014], [0.717, 1.18, 5.575], [4.754, 4.314, 10.198], [3.995, 2.358, 6.644], [5.842, 6.102, 6.682], [2.51, 2.918, 6.251], [4.596, 0.791, 9.026], [4.264, 0.953, 10.583], [0.59, 2.769, 7.997], [10.373, 3.712, 5.7], [2.453, 9.635, 11.204], [10.183, 8.895, 5.352], [6.159, 7.824, 13.248], [7.025, 9.266, 17.095], [4.97, 5.602, 12.469], [10.476, 5.017, 20.716], [4.912, 8.942, 18.394], [5.372, 5.257, 16.845], [1.878, 3.593, 18.28], [1.727, 0.882, 21.01], [6.976, 8.79, 22.106], [3.472, 3.544, 22.109], [6.976, 10.264, 20.717], [5.969, 5.48, 14.808], [10.641, 2.655, 18.445], [6.976, 2.292, 20.524], [1.76, 1.094, 18.879], [7.048, 4.024, 16.877], [5.224, 2.247, 22.482], [1.726, 2.252, 22.482], [5.312, 1.182, 18.885], [6.977, 2.618, 18.378], [10.476, 3.546, 22.109], [3.477, 10.267, 20.723], [10.587, 7.712, 18.445], [6.973, 3.543, 22.108], [10.15, 6.858, 16.605], [1.726, 7.5, 22.482], [10.479, 8.795, 22.111], [5.359, 10.468, 17.189], [3.476, 2.294, 20.523], [3.916, 6.934, 16.479], [5.226, 0.88, 21.008], [5.224, 6.129, 21.002], [8.67, 10.478, 17.307], [6.979, 7.541, 20.52], [5.189, 6.362, 18.772], [8.722, 2.248, 22.48], [1.646, 10.537, 16.845], [4.116, 3.634, 15.32], [3.424, 2.413, 18.439], [8.727, 7.498, 22.475], [1.725, 6.134, 21.006], [7.027, 7.78, 18.417], [1.722, 4.694, 22.535], [8.79, 6.38, 18.823], [4.995, 3.672, 18.157], [4.734, 10.127, 12.679], [5.224, 4.689, 22.53], [8.751, 5.109, 17.055], [1.707, 6.458, 18.892], [10.482, 2.297, 20.525], [3.477, 8.793, 22.109], [1.452, 1.754, 15.46], [8.934, 8.929, 18.607], [5.077, 9.421, 15.285], [8.52, 1.133, 18.933], [8.724, 4.69, 22.531], [8.683, 5.326, 14.979], [10.478, 10.267, 20.722], [10.206, 9.377, 16.198], [8.833, 3.671, 18.588], [6.975, 5.014, 20.717], [3.396, 7.566, 18.396], [10.372, 1.105, 17.218], [5.227, 7.496, 22.475], [3.475, 7.544, 20.522], [10.486, 7.546, 20.523], [6.986, 1.248, 16.864], [8.725, 6.129, 21.004], [1.751, 8.902, 18.181], [3.473, 5.017, 20.72], [8.726, 0.879, 21.009], [5.228, 9.937, 22.534], [8.724, 9.939, 22.534], [1.728, 9.943, 22.539], [2.692, 2.726, 14.112], [2.402, 9.249, 15.607], [7.038, 6.494, 16.931], [3.545, 0.955, 16.939], [3.654, 8.18, 15.178], [9.281, 1.99, 14.842], [5.451, 3.916, 14.156], [7.62, 6.482, 14.247], [4.373, 3.293, 12.785], [8.286, 8.024, 15.039], [6.802, 2.876, 14.072], [6.062, 9.64, 13.75]]}, "run_times": ["melt and quench of 2 cells with the learned potential PET-MAD, 64 runs (155 atoms): 1,878 to 4,129 s each on 4 vCPUs (AMD EPYC, Intel Xeon).", "r²SCAN relaxation, 128 runs (155 atoms): 105 to 705 s each on 16 vCPUs (AMD EPYC, Intel Xeon).", "HSE06 single point, 4 runs (155 atoms): 358 to 824 s each on 16 vCPUs (AMD EPYC, Intel Xeon)."]}